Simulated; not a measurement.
{"formula": "La2TiPt4Si3", "space_group": "P-4m2", "property": "Bader charges", "method": {"name": "r²SCAN, with Bader's analysis of the density", "program": "our DFT code", "known_error": "In our tests on over 100 crystals, our DFT code's and VASP's mean charges of an element differed by 0.01 e in the median, and by about 0.3 e at most, in perchlorates, where our DFT code's match a calculation with all the electrons."}, "notes": ["Sites are numbered by element in the order of the structure's list, and are given only where an element's atoms differ by 0.05 e or more.", "A Bader charge is not an oxidation state: in a salt it's usually smaller, and in an alloy it also counts how the atoms share the space.", "Our own script averages the atoms' charges, and gives any maximum of the density on a bond between two like atoms of a non-metal or metalloid to those atoms.", "Electrons between the atoms, as in an electride, count as an atom's unless the density has a maximum there.", "The values leave out spin–orbit coupling."], "structure": {"cell": {"a": 4.319, "c": 10.025}, "sites": [["La", "2g", 0, 0.5, 0.2517], ["Ti", "1a", 0, 0, 0], ["Pt", "1c", 0.5, 0.5, 0.5], ["Pt", "1d", 0, 0, 0.5], ["Pt", "2g", 0, 0.5, 0.8665], ["Si", "1b", 0.5, 0.5, 0], ["Si", "2g", 0, 0.5, 0.6254]], "relaxed_in": "r²SCAN", "starting_structure": "a calculated one from the Alexandria database"}, "values": {"mean_charges_e": {"La": 1.59, "Ti": 1.37, "Pt": -1.58, "Si": 0.59}, "charges_of_unlike_sites_e": {"Pt1": -1.23, "Pt2": -1.22, "Pt3": -1.94, "Si1": 0.29, "Si2": 0.75}, "mean_basin_volumes_Å3": {"La": 20.3, "Ti": 10.6, "Pt": 23.9, "Si": 13.3}}, "ground_state": {"method": "r²SCAN", "program": "our DFT code", "energy_above_hull_meV_per_atom": 28, "magnetic_order": "none"}, "run_times": {"this_property": ["Our DFT code, r²SCAN single point with Bader charges (10 atoms, 486 k-points): 74 s on 4 vCPUs (AMD EPYC)."]}}